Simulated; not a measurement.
{"formula": "NaLi4F6", "space_group": "Cmcm", "property": "relaxed structure and formation energy", "method": {"name": "r²SCAN", "program": "dft", "known_error": "On oxides and halides in our tests, it missed measured formation enthalpies by 0.07 eV per atom and volumes by 1% on average. Its competing phases and elements may have used any of our builds. Put on one zero, their energies agreed within 0.13 meV per atom in nine of ten, but about one magnetic run in fifty ended in another state."}, "notes": ["A learned potential took the relaxation's first steps, and DFT finished it. No distortion of lower symmetry was looked for, except any that an order of spins or orbitals brings, so the crystal may be unstable against one.", "The hull is built from a list of measured and predicted phases of these elements, in the same method. Most of those were relaxed by a learned potential and then loosely by DFT, which in a few left the potential's cell as it was.", "The states at the Fermi level are averaged over about 0.1 eV.", "A label such as Li1 counts that element's sites, in the structure's order.", "The formation energy is relative to bcc Na, bcc Li and F₂ molecules.", "Our list of phases has no other structure of this formula, so none was compared.", "r²SCAN can give a metal moments that are too large, or that the real one lacks, and can choose the wrong order."], "caution": "Some of these results are doubtful; see the notes after them.", "values": {"formation_energy_eV_per_atom": -2.775, "energy_above_hull_meV_per_atom": 72, "cohesive_energy_eV_per_atom": 3.93, "band_gap_eV": 0.0, "states_at_fermi_level_per_eV_per_atom": 0.46, "unenhanced_sommerfeld_coefficient_mJ_per_K2_per_mol_of_atoms": 1.09, "density_g_per_cm3": 2.72, "volume_Å3_per_atom": 9.15, "magnetic_order": "ferromagnetic", "kind_of_order_is_decided_in_this_method": false, "net_moment_μB_per_formula_unit": 1.0, "dimensions_of_bonding": 3, "is_polar": false, "nearest_neighbours_Å": {"Li–F": 1.91, "Na–F": 2.24}, "neighbours": {"Na": "8 F (2 at 2.24, 4 at 2.27 and 2 at 2.75 Å) [1 more F at 3.14 Å]", "Li1 and Li2": "6 F at 1.91 to 2.11 Å [LiF₆ octahedron, uneven bonds, angles 82 to 97°]", "F1": "6 Li (4 at 2.07 and 2 at 2.11 Å)", "F2": "2 Li at 1.91 Å (134° apart) and 2 Na at 2.24 Å", "F3": "5 Li (3 at 1.98 and 2 at 2.02 Å) and 1 Na at 2.75 Å", "F4": "3 Li (1 at 1.94 and 2 at 1.97 Å) and 2 Na at 2.27 Å"}, "shortest_distances_of_other_pairs_Å": {"Li–Li": 2.79, "Na–Na": 2.86, "Na–Li": 2.98}, "lowest_mixture_of_other_formulas": [{"formula": "LiF", "space_group": "Fm-3m", "share_of_atoms": 0.727, "formation_energy_eV_per_atom": -3.171, "structure_is_from": "the Materials Project"}, {"formula": "NaF", "space_group": "Fm-3m", "share_of_atoms": 0.182, "formation_energy_eV_per_atom": -2.951, "structure_is_from": "the Materials Project"}, {"formula": "F2", "space_group": "C2/c", "share_of_atoms": 0.091, "formation_energy_eV_per_atom": -0.048, "structure_is_from": "the Materials Project"}], "energy_above_that_mixture_meV_per_atom": 72}, "structure": {"cell": {"a": 2.859, "b": 9.727, "c": 14.472}, "sites": [["Na", "4c", 0, 0.1436, 0.25], ["Li", "8f", 0, 0.103, 0.6283], ["Li", "8f", 0, 0.3604, 0.5429], ["F", "4a", 0, 0, 0], ["F", "4c", 0, 0.8208, 0.25], ["F", "8f", 0, 0.2699, 0.0798], ["F", "8f", 0, 0.4699, 0.6547]], "relaxed_in": "r²SCAN", "before_relaxation": {"source": "a calculated one from the Alexandria database", "space_group": "Cmcm", "cell": {"a": 2.92, "b": 9.881, "c": 14.979}, "sites": [["Na", "4c", 0, 0.1421, 0.25], ["Li", "8f", 0, 0.1027, 0.6293], ["Li", "8f", 0, 0.3631, 0.5428], ["F", "4a", 0, 0, 0], ["F", "4c", 0, 0.8196, 0.25], ["F", "8f", 0, 0.2705, 0.0784], ["F", "8f", 0, 0.4684, 0.6539]]}}, "notes_on_the_results": {"notes": ["Through its 8 F, Na shares faces with 2 Na, edges with 10 Li, and corners with 6 Li. Through its 6 F, Li1 shares edges with 3 Na and 7 Li, and corners with 2 Na and 4 Li (Li–F–Li 134 to 180°). Through its 6 F, Li2 shares edges with 2 Na and 10 Li, and corners with 1 Na and 4 Li (Li–F–Li 175 to 180°).", "The magnetic order is undecided, since the lowest states are too close to rank with confidence.", "Its Fermi level lies about 0.3 eV below a gap of about 9.3 eV, with 2 holes between them for every 22 atoms. The crystal's carriers and moments are those of holes in its anions' p bands. A functional without exact exchange spreads such holes too far, and so can a hybrid on the same symmetric structure. A real crystal would probably trap them, on single anions or in bonds between two, and not be a magnetic metal."]}, "run_times": {"relaxation_and_ground_state": ["The learned potential PET-MAD, first guess at the structure, which DFT may not use (22 atoms): 16 s on 4 vCPUs (AMD EPYC).", "r²SCAN single point, 15 runs (22 atoms): from 9 s (80 k-points, light settings) to 66 s (80 k-points, spin-polarised, light settings) on 4 vCPUs (Intel Xeon), summing to 9.8 min.", "r²SCAN single point, 42 runs (spin-polarised): from 6 s (22 atoms, 80 k-points, light settings) to 77 s (44 atoms, 240 k-points) on 16 vCPUs (Intel Xeon), summing to 15 min.", "r²SCAN relaxation, 2 runs (22 atoms, spin-polarised): 40 s (216 k-points, 10 steps) and 41 s (480 k-points, 6 steps) on 16 vCPUs (Intel Xeon).", "r²SCAN single point with band energies, 2 runs (22 atoms, 480 k-points, spin-polarised): 10 s (bands at 8 k-points) and 18 s (bands at 231 k-points) on 16 vCPUs (AMD EPYC).", "Together these used 5.1 vCPU-hours."]}}